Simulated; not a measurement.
{"material": "amorphous Al₂O₃", "defect": "Tl in place of Al", "method": "These results are calculated by density functional theory, in the hybrid HSE06 unless a key names another functional. The film is modelled by 6 periodic cells, with no surface, which were chosen from 8 for a low energy and a wide gap. First the learned potential PET-MAD-S 1.6 quenched them from the melt at about 60 K/ps, with springs to keep hot anions from pairing. r²SCAN then aged each by keeping whichever of over 100 local disturbances lowered it, and r²SCAN+rVV10 relaxed it to zero stress. Plain r²SCAN then relaxed its atoms once more. Each site is a random Al atom of a cell. The film only relaxes about the defect, and isn't melted or annealed with it, so an impurity that was there during growth may be bonded otherwise. Our plane-wave PAW DFT code relaxed each charge at fixed volume and spin, first in r²SCAN (500 eV) from distorted starts and from the neighbouring charges' structures, and then in HSE06 (450 eV) from the best of those, at the k-point (¼, ¼, ¼), with Γ too for the band edges. Spin–orbit coupling and zero-point motion are left out. Charged cells have Kumagai and Oba's correction, and vertical levels that of Gake et al., both in our own code, with the film's dielectric constants from perturbation theory in r²SCAN, at Γ in one to three of its cells.", "known_error": "In our tests, mostly on vacancies, H and main-group guests in oxides and nitrides, a site's thermodynamic level in HSE06 moved by 0.05 eV in VASP at the same structures (root mean square), by 0.2 in a cell four times as large, and by 0.2 with 60% more starts, which moved a mean of six sites by 0.1. Most hardly moved, and a few by 1 eV or more. Those starts moved HSE06's vertical levels by 0.4 eV, and formation energies in both HSE06 and r²SCAN by 0.2, apart from two sites in Si₃N₄. Where we compared them, HSE06's gaps of such cells lay from about 1.5 eV under measured ones (SiO₂ and AlN) to about 1 over (Nb₂O₅), so whether a level near an edge is in a real film's gap isn't settled.", "check_against_measurements": "In HSE06, eleven vertical levels in amorphous oxides were 0.9 eV from measured absorption, photoemission and detrapping energies (root mean square), which misses our bar of 0.6, though an absorption also has the attraction that these leave out. The error in a change was 1.2 eV, against 2.1 for predicting none. HSE06's thermodynamic levels in two silicate glasses failed against redox potentials in melts: under 80% of pairs were in order, and changes were worse than predicting none. A melt compensates each charge and these cells don't, and the errors follow the defect's charge, by about 1 eV for each unit.", "definitions": "A level is the Fermi level at which two relaxed charges are equal in energy, whatever barrier lies between them. A vertical level keeps the atoms of its first charge, and has no attraction between electron and hole. Each method's edges are its own highest filled and lowest empty levels of the same cell with nothing added. They can be tail states, and they and the film's own traps can lie on the miscoordinated atoms that a fast quench leaves. U is the level at which a charge gains an electron less that at which it loses one. It is given only at sites where every carrier is on or beside the defect, and the spin on the Tl changes in both steps with no bond between anions made or broken, so its mean needn't be the difference of the mean levels. A carrier counts as spread if under about half of it lies in a sphere of 15 atoms' volume. So small a cell can't hold a shallow, hydrogen-like state. A state with no unpaired electron is spin-restricted. Each method has its own state of each charge, which is the lowest that it found, except that one with a spread carrier has to be 0.7 eV lower to count, and one with a carrier trapped elsewhere 0.5 eV. Charges that weren't tried can be lower, as the film itself can trap further carriers. A bond is any contact within 0.45 Å of the covalent radii's sum that no third atom bridges at over 80°. Formation energies have the Fermi level at the method's own valence edge, and exchange atoms with hcp Tl and fcc Al. They leave out what the glass itself gained, where undoing the defect shows a gain. If the Tl held all the change, its formal valence would be the charge plus 3. An atom's spin or share is that in its Voronoi cell.", "charges_tried": ["+1", "0", "−1", "−2"], "site": "2 of 6", "place_angstrom": [2.58, 0.48, 10.49], "bonds_of_the_Al_that_was_there_in_r2scan": "O at 1.79, O at 1.82, O at 1.83, O at 1.86, O at 2.16 Å", "the_host_cells_atoms_by_number_of_bonds_in_r2scan": {"Al": {"4": 15, "5": 23, "6": 6}, "O": {"3": 53, "4": 13}}, "structure_before_relaxing_made_from_the_r2scan_host": {"lattice_angstrom": [[10.613, 0.201, -0.081], [0.205, 10.437, 0.081], [-0.082, 0.079, 10.507]], "positions_angstrom": {"Al1": [0.09, 1.56, 0.84], "Al2": [10.36, 4.73, 2.03], "Al3": [6.08, 9.12, 5.41], "Al4": [9.08, 7.19, 0.72], "Al5": [10.92, 10.19, 6.19], "Al6": [1.1, 4.56, 4.69], "Al7": [6.62, 8.23, 0.24], "Al8": [9.06, 8.56, 5.36], "Al9": [1.17, 6.33, 0.69], "Al10": [4.14, 3.89, 6.07], "Al11": [7.08, 5.2, 1.77], "Al12": [8.58, 2.74, 2.85], "Al13": [9.51, 4.34, 10.03], "Al14": [2.22, 7.5, 3.26], "Al15": [2.23, 0.08, 2.8], "Al16": [2.49, 2.92, 2.47], "Al17": [5.13, 1.25, 6.06], "Al18": [7.21, 7.86, 8.08], "Al19": [0.53, 5.56, 7.91], "Al20": [8.42, 10.6, 7.16], "Al21": [1.73, 3.21, 9.79], "Al22": [7.7, 0.56, 4.2], "Al23": [4.94, 3.39, 0.65], "Al24": [4.23, 6.46, 1.15], "Al25": [4.42, 6.78, 4.52], "Al26": [8.57, 10.39, 1.24], "Al27": [3.4, 0.84, 7.99], "Al28": [3.11, 9.39, 5.75], "Al29": [7.22, 7.48, 3.51], "Al30": [3.38, 5.25, 9.05], "Al31": [4.31, 8.61, 8.99], "Al32": [5.32, 0.55, 1.58], "Al33": [9.28, 2.84, 5.79], "Al34": [1.35, 7.0, 5.89], "Al35": [0.6, 8.96, 0.97], "Al36": [8.89, 1.88, 8.99], "Al37": [0.77, 8.59, 8.83], "Al38": [8.07, 4.79, 7.88], "Al39": [5.87, 0.5, 9.29], "Al40": [1.98, 2.05, 5.36], "Al41": [5.67, 2.74, 3.42], "Al42": [5.21, 6.2, 7.2], "Al43": [8.29, 5.3, 4.63], "O44": [8.32, 8.74, 7.01], "O45": [2.55, 9.13, 3.89], "O46": [5.61, 7.96, 4.1], "O47": [4.9, 7.86, 0.37], "O48": [7.68, 9.16, 4.2], "O49": [2.32, 1.61, 3.64], "O50": [1.3, 4.11, 2.92], "O51": [4.42, 4.56, 7.69], "O52": [2.65, 3.84, 5.13], "O53": [8.09, 3.51, 9.12], "O54": [4.93, 5.49, 5.53], "O55": [3.56, 0.18, 1.6], "O56": [6.92, 5.65, 3.52], "O57": [7.93, 7.68, 9.81], "O58": [6.89, 6.04, 7.9], "O59": [4.64, 10.19, 5.4], "O60": [0.76, 0.08, 1.77], "O61": [8.58, 7.0, 4.72], "O62": [9.1, 1.82, 7.19], "O63": [3.36, 1.94, 6.51], "O64": [9.35, 4.43, 3.54], "O65": [6.83, 9.94, 0.89], "O66": [7.57, 0.63, 8.7], "O67": [8.4, 4.39, 6.17], "O68": [5.33, 2.82, 5.15], "O69": [6.1, 9.01, 8.99], "O70": [10.71, 7.76, 10.08], "O71": [4.14, 6.87, 8.51], "O72": [3.13, 7.54, 5.64], "O73": [3.75, 6.57, 2.88], "O74": [10.49, 2.8, 9.6], "O75": [10.85, 8.54, 5.49], "O76": [1.85, 2.16, 0.93], "O77": [9.48, 8.92, 1.32], "O78": [8.15, 2.31, 4.53], "O79": [1.4, 6.33, 4.22], "O80": [1.78, 4.55, 8.55], "O81": [2.77, 6.14, 10.64], "O82": [0.5, 5.4, 6.19], "O83": [0.35, 2.83, 5.37], "O84": [1.73, 7.82, 1.67], "O85": [5.88, 7.9, 6.69], "O86": [1.59, 0.27, 5.76], "O87": [7.36, 7.29, 1.71], "O88": [10.36, 6.49, 1.81], "O89": [0.6, 4.6, 0.35], "O90": [8.48, 0.91, 2.59], "O91": [5.16, 1.19, 7.84], "O92": [9.6, 5.42, 8.55], "O93": [9.32, 0.88, 0.03], "O94": [9.36, 10.47, 5.44], "O95": [4.26, 3.12, 2.33], "O96": [1.21, 7.22, 7.77], "O97": [6.96, 3.41, 2.33], "O98": [9.81, 3.02, 1.61], "O99": [6.74, 0.37, 5.86], "O100": [2.28, 1.61, 9.1], "O101": [5.49, 5.13, 0.93], "O102": [5.94, 1.0, 3.18], "O103": [5.6, 1.76, 0.26], "O104": [8.56, 5.19, 0.74], "O105": [3.3, 9.5, 7.62], "O106": [3.5, 3.78, 10.14], "O107": [4.25, 10.33, 9.73], "O108": [1.6, 9.6, 10.1], "O109": [10.49, 9.99, 7.86], "Tl110": [2.58, 0.48, 10.49]}}, "gap_in_hse06_ev": 5.55, "gap_in_r2scan_ev": 4.45, "levels": [{"charges": "+1/0", "above_valence_edge_in_hse06_ev": 1.16, "below_conduction_edge_in_hse06_ev": 4.39, "above_valence_edge_in_r2scan_ev": 0.45, "notes_on_hse06": ["Here a carrier lies mainly on the film's atoms beyond the defect's first neighbours at charge +1, in a trap that the film has anyway or that the defect made."]}, {"charges": "0/−1", "above_valence_edge_in_hse06_ev": 2.97, "below_conduction_edge_in_hse06_ev": 2.58, "above_valence_edge_in_r2scan_ev": 2.05}, {"charges": "−1/−2", "above_valence_edge_in_hse06_ev": 2.79, "below_conduction_edge_in_hse06_ev": 2.76, "above_valence_edge_in_r2scan_ev": 1.99}, {"charges": "0/−2", "above_valence_edge_in_hse06_ev": 2.88, "below_conduction_edge_in_hse06_ev": 2.67, "above_valence_edge_in_r2scan_ev": 2.02}], "vertical_levels": [{"from_charge": "0", "to_charge": "−1", "above_valence_edge_in_hse06_ev": 4.86, "below_conduction_edge_in_hse06_ev": 0.69}, {"from_charge": "−1", "to_charge": "0", "above_valence_edge_in_hse06_ev": 1.2, "below_conduction_edge_in_hse06_ev": 4.36}, {"from_charge": "−1", "to_charge": "−2", "above_valence_edge_in_hse06_ev": 4.1, "below_conduction_edge_in_hse06_ev": 1.45}, {"from_charge": "−2", "to_charge": "−1", "above_valence_edge_in_hse06_ev": 1.61, "below_conduction_edge_in_hse06_ev": 3.94}], "u_by_charge_in_hse06_ev": {"−1": -0.18}, "states_in_hse06": [{"charge": "+1", "unpaired_electrons": 1, "carriers": "some trapped elsewhere in the film", "lowest_of_the_charges_tried_at_fermi_levels": "below 1.16 eV", "formation_energy_in_r2scan_ev": 6.42, "correction_included_in_hse06_ev": 0.39, "bonds_of_the_added_Tl": "O at 2.07, O at 2.12, O at 2.14, O at 2.38, O at 2.43 Å", "atoms_with_most_spin": [{"atom": "O88", "spin": 0.58, "from_the_added_atom_angstrom": 5.5, "bonds": "Al at 1.81, Al at 1.92, Al at 1.96 Å"}, {"atom": "O89", "spin": 0.38, "from_the_added_atom_angstrom": 5.8, "bonds": "Al at 1.80, Al at 1.83, Al at 1.86 Å"}], "other_minima": [{"uncorrected_energy_over_this_in_hse06_ev": 0.47, "unpaired_electrons": 1}], "unpaired_electrons_tried_in_either_method": [1], "starts": {"HSE06": 3, "r²SCAN": 19}, "largest_force_ev_per_angstrom": 0.018, "relaxed_positions_of_atoms_that_moved_over_0.15_angstrom": {"Al4": [8.85, 7.18, 0.58], "Al7": [6.28, 8.4, 0.34], "Al10": [4.01, 3.77, 6.03], "Al13": [9.4, 4.2, 10.14], "Al15": [2.43, 0.12, 2.7], "Al16": [2.52, 3.02, 2.59], "Al18": [7.3, 7.75, 7.99], "Al19": [0.42, 5.36, 8.01], "Al21": [1.97, 2.91, 9.83], "Al23": [4.96, 3.52, 0.75], "Al24": [4.11, 6.43, 1.37], "Al25": [4.4, 6.66, 4.76], "Al28": [3.08, 9.45, 5.62], "Al30": [3.21, 5.22, 9.14], "Al31": [4.46, 8.29, 8.07], "Al32": [5.54, 0.76, 1.49], "Al35": [0.5, 9.07, 1.07], "Al36": [9.25, 1.67, 8.93], "Al37": [0.43, 8.39, 8.83], "Al38": [7.92, 4.51, 7.86], "Al39": [6.42, 2.13, 8.88], "Al42": [5.36, 5.32, 7.53], "O46": [5.65, 7.82, 4.43], "O47": [4.75, 8.0, 1.13], "O51": [3.83, 4.36, 7.66], "O52": [2.68, 3.78, 4.92], "O53": [8.19, 3.12, 9.31], "O54": [4.94, 5.37, 5.75], "O55": [3.84, 0.26, 1.63], "O57": [7.53, 7.9, 9.75], "O58": [7.02, 6.06, 7.69], "O60": [0.91, 0.1, 1.76], "O62": [9.32, 1.78, 7.08], "O66": [7.64, 0.78, 8.58], "O69": [5.12, 9.16, 9.46], "O70": [10.34, 7.52, 10.0], "O71": [4.35, 6.57, 8.52], "O73": [3.65, 6.47, 3.11], "O74": [10.68, 2.68, 9.61], "O76": [1.81, 2.43, 1.08], "O79": [1.29, 6.38, 4.32], "O80": [1.6, 4.46, 8.89], "O82": [0.63, 5.28, 6.3], "O84": [1.53, 7.79, 1.76], "O85": [5.88, 8.37, 7.05], "O88": [10.19, 6.41, 1.79], "O89": [0.33, 4.77, 0.5], "O91": [6.29, 3.74, 7.96], "O92": [9.47, 5.12, 8.54], "O93": [9.56, 0.67, 0.01], "O96": [1.12, 7.07, 7.89], "O98": [9.71, 3.05, 1.45], "O100": [2.56, 1.31, 9.27], "O101": [5.41, 5.24, 1.01], "O102": [6.05, 1.11, 3.16], "O103": [5.79, 2.04, 0.16], "O104": [8.34, 5.29, 0.55], "O107": [5.37, 11.7, 7.93], "O108": [1.38, 9.22, 10.06], "Tl110": [3.14, -0.76, 10.41]}}, {"charge": "0", "unpaired_electrons": 0, "lowest_of_the_charges_tried_at_fermi_levels": "above 1.16 eV and below 2.88 eV", "formation_energy_in_r2scan_ev": 6.87, "bonds_of_the_added_Tl": "O at 2.06, O at 2.12, O at 2.15, O at 2.38, O at 2.45 Å", "unpaired_electrons_tried_in_either_method": [0], "starts": {"HSE06": 1, "r²SCAN": 12}, "largest_force_ev_per_angstrom": 0.013, "relaxed_positions_of_atoms_that_moved_over_0.15_angstrom": {"Al7": [6.31, 8.39, 0.34], "Al9": [1.0, 6.32, 0.72], "Al10": [4.0, 3.78, 6.03], "Al13": [9.48, 4.2, 10.14], "Al15": [2.4, 0.13, 2.69], "Al18": [7.31, 7.76, 8.01], "Al19": [0.43, 5.35, 7.99], "Al21": [1.93, 2.93, 9.84], "Al23": [4.94, 3.53, 0.75], "Al24": [4.1, 6.43, 1.34], "Al25": [4.39, 6.68, 4.75], "Al28": [3.08, 9.46, 5.62], "Al30": [3.2, 5.21, 9.13], "Al31": [4.46, 8.3, 8.06], "Al32": [5.53, 0.76, 1.48], "Al36": [9.25, 1.68, 8.93], "Al37": [0.44, 8.38, 8.84], "Al38": [7.94, 4.51, 7.88], "Al39": [6.42, 2.14, 8.88], "Al42": [5.38, 5.33, 7.53], "O46": [5.65, 7.82, 4.44], "O47": [4.77, 7.99, 1.12], "O51": [3.89, 4.33, 7.67], "O52": [2.66, 3.79, 4.94], "O53": [8.22, 3.15, 9.3], "O54": [4.94, 5.37, 5.74], "O55": [3.84, 0.25, 1.63], "O57": [7.55, 7.89, 9.77], "O58": [7.03, 6.07, 7.7], "O62": [9.33, 1.77, 7.07], "O66": [7.63, 0.8, 8.57], "O69": [5.13, 9.16, 9.46], "O70": [10.37, 7.55, 10.05], "O71": [4.35, 6.57, 8.51], "O72": [3.12, 7.6, 5.78], "O73": [3.67, 6.48, 3.1], "O74": [10.7, 2.64, 9.58], "O76": [1.82, 2.35, 1.08], "O80": [1.64, 4.41, 8.75], "O85": [5.89, 8.38, 7.06], "O88": [10.21, 6.51, 1.9], "O89": [0.44, 4.65, 0.43], "O91": [6.31, 3.74, 7.96], "O92": [9.49, 5.14, 8.54], "O93": [9.52, 0.7, 0.0], "O96": [1.12, 7.07, 7.88], "O98": [9.72, 3.04, 1.45], "O100": [2.58, 1.33, 9.28], "O103": [5.78, 2.05, 0.16], "O104": [8.41, 5.27, 0.61], "O107": [5.37, 11.72, 7.93], "O108": [1.37, 9.28, 10.04], "Tl110": [3.14, -0.77, 10.4]}}, {"charge": "−1", "unpaired_electrons": 1, "carriers": "on or beside the defect", "formation_energy_in_r2scan_ev": 8.92, "correction_included_in_hse06_ev": -0.05, "bonds_of_the_added_Tl": "O at 2.18, O at 2.25, O at 2.38, Al at 3.01 Å", "atoms_with_most_spin": [{"atom": "Tl110", "spin": 0.39}, {"atom": "O108", "spin": 0.12, "from_the_added_atom_angstrom": 2.2, "bonds": "Al at 1.74, Al at 1.77, Tl at 2.18 Å"}, {"atom": "O47", "spin": 0.12, "from_the_added_atom_angstrom": 2.4, "bonds": "Al at 1.72, Al at 1.77, Tl at 2.38 Å"}], "unpaired_electrons_tried_in_either_method": [1], "starts": {"HSE06": 1, "r²SCAN": 20}, "largest_force_ev_per_angstrom": 0.04, "relaxed_positions_of_atoms_that_moved_over_0.15_angstrom": {"Al1": [0.24, 1.55, 0.84], "Al10": [4.02, 3.79, 5.98], "Al13": [9.53, 4.21, 10.11], "Al15": [2.43, 0.13, 2.65], "Al19": [0.42, 5.42, 7.96], "Al21": [1.89, 3.0, 9.82], "Al24": [4.18, 6.45, 1.29], "Al25": [4.43, 6.73, 4.71], "Al27": [3.41, 0.96, 7.86], "Al28": [3.09, 9.47, 5.58], "Al30": [3.21, 5.21, 9.08], "Al31": [4.54, 8.25, 7.93], "Al32": [5.57, 0.71, 1.46], "Al36": [9.21, 1.73, 8.94], "Al37": [0.43, 8.39, 8.85], "Al38": [7.92, 4.58, 7.91], "Al39": [6.4, 2.17, 8.85], "Al42": [5.37, 5.35, 7.49], "O47": [4.92, 7.96, 0.92], "O51": [3.9, 4.31, 7.63], "O52": [2.65, 3.8, 4.93], "O53": [8.19, 3.21, 9.31], "O54": [4.94, 5.4, 5.7], "O55": [3.88, 0.23, 1.65], "O62": [9.32, 1.79, 7.1], "O66": [7.61, 0.85, 8.57], "O69": [5.78, 8.72, 9.1], "O70": [10.5, 7.48, 10.05], "O71": [4.26, 6.56, 8.41], "O73": [3.71, 6.49, 3.05], "O74": [10.66, 2.7, 9.59], "O76": [1.86, 2.34, 1.04], "O80": [1.63, 4.47, 8.72], "O85": [5.79, 8.17, 6.71], "O91": [6.32, 3.75, 7.92], "O92": [9.5, 5.17, 8.54], "O93": [9.5, 0.75, 0.0], "O96": [1.11, 7.12, 7.83], "O100": [2.45, 1.47, 9.13], "O102": [6.07, 1.1, 3.13], "O103": [5.78, 2.04, 0.15], "O105": [3.43, 9.6, 7.52], "O107": [5.36, 11.72, 7.92], "O108": [1.31, 9.36, 10.0], "O109": [10.32, 9.94, 7.87], "Tl110": [3.24, -0.79, 10.27]}}, {"charge": "−2", "unpaired_electrons": 0, "carriers": "on or beside the defect", "lowest_of_the_charges_tried_at_fermi_levels": "above 2.88 eV", "formation_energy_in_r2scan_ev": 10.91, "correction_included_in_hse06_ev": 0.34, "bonds_of_the_added_Tl": "O at 2.35, O at 2.36, O at 2.56, Al at 2.90, Al at 2.90 Å", "unpaired_electrons_tried_in_either_method": [0, 2], "starts": {"HSE06": 1, "r²SCAN": 31}, "largest_force_ev_per_angstrom": 0.037, "relaxed_positions_of_atoms_that_moved_over_0.15_angstrom": {"Al1": [0.24, 1.55, 0.84], "Al10": [4.02, 3.78, 6.0], "Al15": [2.44, 0.13, 2.67], "Al19": [0.39, 5.5, 7.98], "Al21": [1.83, 3.07, 9.79], "Al24": [4.22, 6.44, 1.32], "Al25": [4.42, 6.72, 4.73], "Al27": [3.36, 0.95, 7.86], "Al28": [3.09, 9.47, 5.58], "Al30": [3.21, 5.24, 9.09], "Al31": [4.54, 8.3, 7.98], "Al32": [5.56, 0.68, 1.48], "Al36": [9.17, 1.75, 8.96], "Al37": [0.37, 8.42, 8.88], "Al38": [7.89, 4.56, 7.92], "Al39": [6.35, 2.15, 8.85], "Al42": [5.35, 5.36, 7.5], "O47": [5.03, 7.89, 1.01], "O51": [3.88, 4.32, 7.64], "O53": [8.15, 3.23, 9.33], "O54": [4.94, 5.39, 5.71], "O55": [3.9, 0.26, 1.75], "O59": [4.65, 10.26, 5.23], "O62": [9.29, 1.82, 7.13], "O63": [3.36, 1.91, 6.33], "O66": [7.59, 0.85, 8.58], "O69": [5.85, 8.7, 9.1], "O70": [10.5, 7.38, 9.99], "O71": [4.25, 6.58, 8.42], "O73": [3.7, 6.47, 3.06], "O76": [1.86, 2.33, 1.01], "O80": [1.61, 4.57, 8.74], "O85": [5.75, 8.17, 6.72], "O91": [6.29, 3.73, 7.9], "O92": [9.47, 5.17, 8.53], "O93": [9.46, 0.79, 0.02], "O96": [1.07, 7.19, 7.79], "O100": [2.29, 1.63, 8.93], "O102": [6.1, 1.1, 3.14], "O103": [5.76, 2.02, 0.15], "O105": [3.42, 9.61, 7.44], "O107": [5.32, 11.7, 7.93], "O108": [1.18, 9.41, 10.01], "O109": [10.26, 9.94, 7.84], "Tl110": [3.29, -0.74, 10.22]}}]}